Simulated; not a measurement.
{"formula": "In2Se3", "space_group": "R-3", "property": "spin–orbit splittings at the band edges", "method": {"name": "r²SCAN with spin–orbit coupling", "program": "dft", "known_error": "In our tests on 11 semiconductors with no atom heavier than tellurium, r²SCAN's split-off energies were typically 5% under the measured ones (in Carrier and Wei, arXiv:cond-mat/0403409), while its gaps are usually too narrow, and its spin splittings have had only one test against measurement (Sakano et al., arXiv:1205.3005)."}, "notes": ["The bands, and so the gap, were made self-consistent with spin–orbit coupling, with no atom moved.", "The crystal has an inversion, which with time reversal keeps every level twofold, so no band's spins are split.", "Coordinates of k are in the reciprocal axes of the conventional cell."], "caution": "The crystal's structure or ground state is in some doubt; see the notes after the results.", "structure": {"cell": {"a": 6.825, "c": 19.372}, "sites": [["In", "3a", 0, 0, 0], ["In", "3b", 0, 0, 0.5], ["In", "6c", 0, 0, 0.1798], ["Se", "18f", 0.0082, 0.3543, 0.7536]], "relaxed_in": "r²SCAN+rVV10", "starting_structure": "a calculated one from the Open Quantum Materials Database"}, "values": {"r²SCAN_gap_without_the_coupling_eV": 0.16, "r²SCAN_gap_with_the_coupling_eV": 0.14, "valence_top_at": "near k = (0.32, −0.17, 0.08)", "conduction_bottom_at": "Γ", "valence_spin_splitting_meV": 0, "valence_spin_splitting_coefficient_α_eV_Å": 0, "conduction_spin_splitting_meV": 0, "conduction_spin_splitting_coefficient_α_eV_Å": 0}, "measured": ["Measured on In2Se3 (phase not stated): band gap 1.3 eV.", "Measured on In2Se3 (phase not stated): band gap 1.3 eV (indirect, bulk).", "Measured on In2Se3 (α): band gap 1.2 eV."], "ground_state": {"method": "r²SCAN+rVV10", "program": "dft", "energy_above_hull_meV_per_atom": 42, "magnetic_order": "none"}, "notes_on_the_results": {"notes": ["Without the coupling, neither edge is a threefold level that lies clear of the other bands, so no split-off energy is given.", "The remaining notes are on the crystal's structure and ground state.", "The crystal lies 42 meV per atom above another structure of this formula, one built by analogy with a form of In₂S₃, in space group I4_1/amd.", "Another structure of this formula, a measured one (COD 2106380) in space group P6_1, lies 37 meV per atom below the crystal.", "In r²SCAN+rVV10, a gap as narrow as this crystal's is often half the real one, or less."]}, "run_times": {"this_property": ["r²SCAN single point, 2 runs (10 atoms): 8 s (50 k-points) and 18 s (196 k-points) on 4 vCPUs (Intel Xeon).", "r²SCAN single point with band energies (10 atoms, 98 k-points, bands at 91 k-points): 5 s on 16 vCPUs (AMD EPYC).", "r²SCAN single point with band energies, 2 runs (10 atoms, 98 k-points): 15 s (bands at 30 k-points) and 16 s (bands at 33 k-points) on 4 vCPUs (Intel Xeon).", "r²SCAN+SOC single point with band energies (10 atoms, 4×4×4 k-mesh, with a search for the band edges over many further k-points): 18 s on 16 vCPUs (Intel Xeon).", "Together these used 9.9 vCPU-minutes."]}}